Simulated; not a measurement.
{"formula": "CaScNi2Si4", "space_group": "Amm2", "property": "electric field gradients and quadrupole couplings", "method": {"name": "r²SCAN", "program": "our DFT code", "known_error": "In our tests on 74 crystals, 83 quadrupole couplings of various elements lay typically 10% from the measured ones, and within 25% four times in five, though small ones can be far off."}, "notes": ["The gradients are for atoms at rest. Vzz is the tensor's principal value of largest size. A coupling is the size of eQVzz/h, for the isotope's tabulated quadrupole moment Q (Stone, IAEA, INDC(NDS)-0833, 2021). A site's number counts its element's sites in the structure's order."], "caution": "Some of these results are doubtful; see the notes after them.", "values": {"sites": {"Ca": {"Vzz_1e21_V_per_m2": 1.9, "asymmetry": 0.27, "isotope": "43Ca", "quadrupole_coupling_size_MHz": 1.88, "highest_NQR_line_MHz": 0.4}, "Sc": {"Vzz_1e21_V_per_m2": 2.1, "asymmetry": 0.38, "Vzz_axis": "along c", "isotope": "45Sc", "quadrupole_coupling_size_MHz": 11.2, "highest_NQR_line_MHz": 2.36}, "Ni1": {"Vzz_1e21_V_per_m2": 1.61, "asymmetry": 0.41, "isotope": "61Ni", "quadrupole_coupling_size_MHz": 6.32, "highest_NQR_line_MHz": 3.25}, "Ni2": {"Vzz_1e21_V_per_m2": 1.04, "asymmetry": 0.93, "isotope": "61Ni", "quadrupole_coupling_size_MHz": 4.06, "highest_NQR_line_MHz": 2.3}, "Si1": {"Vzz_1e21_V_per_m2": -3.55, "asymmetry": 0.12}, "Si2": {"Vzz_1e21_V_per_m2": -2.85, "asymmetry": 0.04}, "Si3": {"Vzz_1e21_V_per_m2": -1.4, "asymmetry": 0.27}, "Si4": {"Vzz_1e21_V_per_m2": -3.48, "asymmetry": 0.32}}}, "structure": {"cell": {"a": 3.842, "b": 3.912, "c": 16.674}, "sites": [["Ca", "2a", 0, 0, 0], ["Sc", "2b", 0.5, 0, 0.2159], ["Ni", "2a", 0, 0, 0.7795], ["Ni", "2b", 0.5, 0, 0.4291], ["Si", "2a", 0, 0, 0.3533], ["Si", "2a", 0, 0, 0.6488], ["Si", "2b", 0.5, 0, 0.5682], ["Si", "2b", 0.5, 0, 0.8537]], "relaxed_in": "r²SCAN", "starting_structure": "a calculated one from the Open Quantum Materials Database"}, "ground_state": {"method": "r²SCAN", "program": "our DFT code", "energy_above_hull_meV_per_atom": 10, "magnetic_order": "none"}, "notes_on_the_results": {"notes": ["The gradient at Ni1 and Ni2 is less sure than the known error says. In our repeats of gradients over 0.3 × 10²¹ V/m² that passed our other checks, our DFT code's and VASP's sizes differed by over a quarter at 17 of 48 sites of Ni and 12 of 44 of Ir, against 4% of all others.", "At Ca, Ni1, Ni2, Si1, Si2, Si3 and Si4, a coarser mesh of k-points may change the gradient by up to a quarter, or by 0.04 × 10²¹ V/m² where it is small.", "Where the asymmetry is near 1, Vzz's sign and axis say little."]}, "run_times": {"this_property": ["Our DFT code, r²SCAN single point with electric field gradients, 2 runs (8 atoms): 23 s (1,408 k-points) and 28 s (3,264 k-points) on 16 vCPUs (AMD EPYC)."]}}